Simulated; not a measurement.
{"formula": "Nb2GaC", "space_group": "R3m", "property": "surface energy and work function", "of": {"face": "(0 1 -1 2)", "terminations": ["Ga, with Nb at 0.32 Å beneath it as cut", "Nb, with C at 0.55 Å, Nb at 1.11 Å and Ga at 1.43 Å beneath it as cut"]}, "method": {"name": "r²SCAN on a slab", "program": "dft", "known_error": "In our r²SCAN tests, work functions were 0.2 eV too low on average and up to 0.7 (37 faces of 16 crystals), and five elements' mean surface energies within 21% of measurement; compounds' are untested."}, "notes": ["The surface stress is rough: in our test on one face of a metal, it went from 0.8 to 1.9 N/m with the mesh and the thickness.", "The slab's two sides differ, so its energy and stress are their means, and any pair of numbers is in the order of the terminations.", "The slab is bare and stoichiometric. A learned potential (PET-OMat) chose its cut and starting positions, from which r²SCAN relaxed it, with its middle held. A reconstruction may have been missed, and no other thickness was tried."], "values": {"mean_surface_energy_J_per_m2": 2.07, "work_function_eV": [4.1, 3.62], "mean_tensile_surface_stress_averaged_over_directions_N_per_m": 1.0, "outer_atoms_move_out_from_slab_middle_A": [{"Ga": -0.29}, {"Nb": -0.23}]}, "structure": {"cell": {"a": 3.115, "c": 20.582}, "sites": [["Nb", "3a", 0, 0, 0], ["Nb", "3a", 0, 0, 0.2129], ["Ga", "3a", 0, 0, 0.4389], ["C", "3a", 0, 0, 0.6066]], "relaxed_in": "r²SCAN", "starting_structure": "a calculated one from the Alexandria database", "slab": {"atoms": 24, "thickness_A": 15.7, "surface_cell": {"a": 3.12, "b": 7.09, "gamma": 90.0}}}, "ground_state": {"method": "r²SCAN", "program": "dft", "energy_above_hull_meV_per_atom": 0, "magnetic_order": "none"}, "notes_on_the_results": {"notes": ["The cut breaks 27.2 Nb–Nb (3.06 to 3.11 Å), 9.1 Ga–Ga (3.11 Å), 9.1 Nb–C (2.18 to 2.19 Å) and 9.1 Nb–Ga (2.82 to 2.85 Å) bonds per nm², for the two new faces together."]}, "run_times": {"this_property": ["The learned potential PET-OMat, first guess at the structure, which DFT may not use (4 atoms): 12 s on 4 vCPUs (Intel Xeon).", "The learned potential PET-OMat, screening and relaxations of candidate slabs, 3 runs (at most 112 atoms): from 30 s (1 face) to 1.9 min (13 faces) on 16 vCPUs (Intel Xeon), summing to 2.9 min.", "r²SCAN relaxation in a fixed cell, 3 runs (cell with vacuum): from 36 s (16 atoms, 84 k-points, 10 steps) to 96 s (24 atoms, 72 k-points, 5 steps) on 16 vCPUs, summing to 3.2 min.", "r²SCAN relaxation in a fixed cell (8 atoms, 144 k-points, cell with vacuum, 4 steps): 19 s on 4 vCPUs (AMD EPYC).", "r²SCAN single point, 4 runs: from 25 s (16 atoms, 198 k-points, cell with vacuum) to 58 s (24 atoms, 144 k-points, cell with vacuum) on 16 vCPUs (AMD EPYC), summing to 2.8 min.", "r²SCAN single point, 4 runs: from 25 s (8 atoms, 324 k-points, cell with vacuum) to 2.1 min (4 atoms, 3,600 k-points) on 4 vCPUs (AMD EPYC), summing to 5.4 min.", "Together these used 2.7 vCPU-hours.", "These runs were for 4 cuts of its faces together."]}}